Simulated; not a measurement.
{"formula": "Ca2Cu3Ga4", "space_group": "Fmmm", "property": "orbital make-up of the electronic states", "method": {"name": "r²SCAN, with Löwdin's projections of the states", "program": "our DFT code", "known_error": "In our tests on 61 crystals, our DFT code and VASP agreed within 0.05 eV on a centre and 1 point on a share nine times in ten, but another choice of orbitals often changes a share by 10 to 60% of itself, and typically moves a centre by 0.1 eV, or by 0.3 for an early metal's d and 0.7 for a metal's p."}, "notes": ["Our DFT code projects the states on free atoms' orbitals, made orthogonal by Löwdin's method, and our own script averages over energy, so counts and shares are approximate.", "A shell's centre is the mean energy of the middle 80% of its filled states, over all its element's atoms, and its marks are the means around their 10% and 90% points. Its count includes its share of the bonds, so a formally empty shell has one too.", "Energies are from the Fermi level, and states are counted down to −12 eV, or −17 for Ga 4s and Ga 4p. A shell may have gaps between its marks, so its centre is a mean and needn't be a level. Weight in a distant band can pull a mark far out, and the centre too.", "Densities of states are of both spins, and are converged to about 5%, except beside narrow peaks and in dips. Those at the Fermi level are averaged over about 0.1 eV, so beside a steep edge they take in its tail.", "The rest of the states lies in shells that aren't named, such as most elements' outer s, or in no orbital, as between the atoms. Most metals' empty p shells aren't projected on, so their neighbours' counts and shares take in part of that weight.", "The empty d shell of Ca is projected on for the shares, and not for the counts.", "The d shell of Ca is wide enough to take in part of the neighbours' states, so its weight at the Fermi level can be too high."], "values": {"filled_shells": {"Cu 3d": {"electrons_per_atom": 9.7, "centre_eV": -3.37, "lower_mark_eV": -4.2, "upper_mark_eV": -2.5}, "Ga 4s": {"electrons_per_atom": 1.4, "centre_eV": -6.07, "lower_mark_eV": -9.1, "upper_mark_eV": -1.4}, "Ga 4p": {"electrons_per_atom": 2.5, "centre_eV": -2.98, "lower_mark_eV": -7.3, "upper_mark_eV": -0.5}}, "states_at_the_fermi_level_per_eV_per_atom": 0.44, "mean_states_per_eV_per_atom_in_ranges_from_the_fermi_level": {"−1.5 to 0 eV": 0.41, "−0.3 to 0 eV": 0.4, "0 to 0.3 eV": 0.43, "0 to 1.5 eV": 0.42}, "shares_at_the_fermi_level_percent": {"Ga 4p": 44, "Ca 3d": 26, "Ga 4s": 7, "Cu 3d": 7, "the rest": 16}, "states_at_the_fermi_level_per_eV_per_atom_of_its_element": {"Ca 3d": 0.51, "Cu 3d": 0.089, "Ga 4s": 0.073, "Ga 4p": 0.43}}, "structure": {"cell": {"a": 5.28, "b": 9.583, "c": 12.698}, "sites": [["Ca", "8i", 0, 0, 0.363], ["Cu", "4a", 0, 0, 0], ["Cu", "8e", 0.25, 0.25, 0], ["Ga", "16m", 0, 0.1795, 0.157]], "relaxed_in": "r²SCAN", "starting_structure": "a calculated one from the Alexandria database"}, "ground_state": {"method": "r²SCAN", "program": "our DFT code", "energy_above_hull_meV_per_atom": 124, "magnetic_order": "none"}, "notes_on_the_results": {"notes": ["Within 1.5 eV of the Fermi level the density of states, per eV and atom and averaged over about 0.1 eV, is highest (0.55) at +1.35 eV. Within 1.5 eV of the Fermi level it is lowest (0.34) at −0.55 eV."]}, "run_times": {"this_property": ["Our DFT code, r²SCAN single point with density of states, 2 runs (9 atoms, 8×8×8 k-mesh, 15×15×15 k-mesh for the density of states): 34 to 40 s each on 16 vCPUs.", "Of these, the runs added for the analysis of the shells (methods run: r²SCAN) used 11 vCPU-minutes.", "Of these, the runs added for the analysis of the Fermi level (methods run: r²SCAN) used 9.1 vCPU-minutes.", "A calculation may also rest on runs that weren't added for it."]}}